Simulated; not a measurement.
{"formula": "KBaPS4", "space_group": "Pnma", "property": "relaxed structure and formation energy", "method": {"name": "r²SCAN+rVV10", "program": "dft", "known_error": "On compounds with a large volume per atom in our tests, it missed measured formation enthalpies by 0.06 eV per atom and volumes by 1.7% on average. Its competing phases and elements may have used any of our builds. Put on one zero, their energies agreed within 0.13 meV per atom in nine of ten, but about one magnetic run in fifty ended in another state."}, "notes": ["The hull is built from a list of measured and predicted phases of these elements, in the same method. Most of those were relaxed by a learned potential and then loosely by DFT, which in a few left the potential's cell as it was.", "A label such as S1 counts that element's sites, in the structure's order.", "The formation energy is relative to bcc K, bcc Ba, black P (measured enthalpies usually start from red P or else from white P, which lies higher) and orthorhombic S₈.", "Our list of phases has no other structure of this formula, so none was compared.", "The gap in r²SCAN+rVV10 is typically 20 to 30% too narrow, by our tests."], "values": {"formation_energy_eV_per_atom": -1.404, "energy_above_hull_meV_per_atom": 0, "cohesive_energy_eV_per_atom": 4.12, "band_gap_eV": 2.56, "gap_is_direct": true, "least_direct_gap_eV": 2.56, "density_g_per_cm3": 2.91, "volume_Å3_per_atom": 27.35, "magnetic_order": "none", "dimensions_of_bonding": 3, "is_polar": false, "nearest_neighbours_Å": {"P–S": 2.04, "Ba–S": 3.12, "K–S": 3.39}, "neighbours": {"K": "8 S at 3.39 to 3.68 Å [2 more S at 4.22 Å]", "Ba": "9 S at 3.12 to 3.43 Å and 1 P at 3.46 Å [1 more P at 3.80 Å]", "P": "4 S (2 at 2.04, 1 at 2.05 and 1 at 2.06 Å) and 1 Ba at 3.46 Å", "S1": "1 P at 2.06 Å, 3 Ba (1 at 3.24 and 2 at 3.43 Å) and 2 K at 3.43 and 3.68 Å", "S2": "1 P at 2.05 Å, 2 Ba at 3.12 and 3.34 Å and 2 K at 3.39 Å", "S3": "1 P at 2.04 Å, 2 Ba at 3.19 and 3.32 Å and 2 K at 3.40 and 3.43 Å"}, "shortest_distances_of_other_pairs_Å": {"K–P": 3.6}, "lowest_mixture_of_other_formulas": [{"formula": "K4BaP2S8", "space_group": "Ibam", "share_of_atoms": 0.536, "formation_energy_eV_per_atom": -1.297, "structure_is_by_analogy": true}, {"formula": "Ba3P2S8", "space_group": "P2_1/c", "share_of_atoms": 0.464, "formation_energy_eV_per_atom": -1.516, "structure_is_from": "the Materials Project"}], "energy_above_that_mixture_meV_per_atom": -5}, "measured": ["Measured at an unlisted temperature: a = 11.587 Å, b = 6.700 Å and c = 10.118 Å (Zeitschrift für Naturforschung B 60, 431, 2005; COD 7222669). The relaxed volume is 2.5% smaller. In the measured cell, the relaxed fractional coordinates put every atom within 0.23 Å of its measured place.", "Measured: volume 28.05 Å³/atom (diffraction)."], "structure": {"cell": {"a": 11.662, "b": 6.667, "c": 9.852}, "sites": [["K", "4c", 0.1107, 0.25, 0.1674], ["Ba", "4c", 0.1449, 0.25, 0.6133], ["P", "4c", 0.3188, 0.25, 0.8973], ["S", "4c", 0.4155, 0.25, 0.0719], ["S", "4c", 0.4157, 0.25, 0.7238], ["S", "8d", 0.2168, 0.002, 0.8927]], "relaxed_in": "r²SCAN+rVV10", "before_relaxation": {"source": "a measured one from the Crystallography Open Database", "space_group": "Pnma", "cell": {"a": 11.587, "b": 6.7, "c": 10.118}, "sites": [["K", "4c", 0.0916, 0.25, 0.1617], ["Ba", "4c", 0.1478, 0.25, 0.6091], ["P", "4c", 0.3141, 0.25, 0.8978], ["S", "4c", 0.4116, 0.25, 0.0686], ["S", "4c", 0.415, 0.25, 0.73], ["S", "8d", 0.212, 0.003, 0.8913]]}}, "notes_on_the_results": {"notes": ["DFT reaches this structure both by itself and after a learned potential has taken the relaxation's first steps. No distortion of lower symmetry was looked for, except any that an order of spins or orbitals brings, so the crystal may be unstable against one.", "Through its 9 S, Ba shares a face with 1 P, edges with 2 Ba and 3 P, and corners with 8 Ba. Through its 4 S, P shares a face with 1 Ba, and edges with 3 Ba. That count leaves out K.", "No moments survive from a start with parallel spins.", "The band gap is direct, at Γ. The valence bands are as high at a point near k = (0, 0, 0.25), to within 0.01 eV. Here k is in the reciprocal axes of the conventional cell."]}, "run_times": {"relaxation_and_ground_state": ["The learned potential PET-MAD, first guess at the structure, which DFT may not use (28 atoms): 16 s on 4 vCPUs (Intel Xeon).", "r²SCAN+rVV10 single point, 3 runs (28 atoms): from 10 s to 15 s (both of those: 12 k-points, spin-polarised) on 16 vCPUs (AMD EPYC), summing to 37 s.", "r²SCAN+rVV10 relaxation, 2 runs (28 atoms, 12 k-points): 13 s (6 steps) and 18 s (7 steps) on 16 vCPUs (AMD EPYC).", "r²SCAN+rVV10 single point with band energies, 3 runs (28 atoms, 12 k-points): from 7 s (bands at 6 k-points) to 18 s (bands at 38 k-points) on 16 vCPUs (AMD EPYC), summing to 36 s.", "Together these used 29 vCPU-minutes."]}}